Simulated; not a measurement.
{"formula": "Cs3Ag2SrBr9", "space_group": "P-3m1", "property": "electric field gradients and quadrupole couplings", "method": {"name": "r²SCAN+rVV10", "program": "dft", "known_error": "In our tests on 74 crystals, 83 quadrupole couplings of various elements lay typically 10% from the measured ones, and within 25% four times in five, though small ones can be far off."}, "notes": ["The gradients are for atoms at rest. Vzz is the tensor's principal value of largest size. A coupling is the size of eQVzz/h, for the isotope's tabulated quadrupole moment Q (Stone, IAEA, INDC(NDS)-0833, 2021). A site's number counts its element's sites in the structure's order."], "caution": "Some of these results are doubtful; see the notes after them.", "structure": {"cell": {"a": 7.813, "c": 9.681}, "sites": [["Cs", "1a", 0, 0, 0], ["Cs", "2d", "1/3", "2/3", 0.3304], ["Ag", "2d", "1/3", "2/3", 0.8492], ["Sr", "1b", 0, 0, 0.5], ["Br", "3e", 0.5, 0, 0], ["Br", "6i", 0.1733, 0.8267, 0.6823]], "relaxed_in": "r²SCAN+rVV10", "starting_structure": "a calculated one from the Alexandria database"}, "values": {"sites": {"Cs1": {"Vzz_1e21_V_per_m2": -0.46, "asymmetry": 0.0, "isotope": "133Cs", "quadrupole_coupling_size_MHz": 0.038, "highest_NQR_line_MHz": 0.008}, "Cs2": {"Vzz_1e21_V_per_m2": 0.62, "asymmetry": 0.0, "isotope": "133Cs", "quadrupole_coupling_size_MHz": 0.051, "highest_NQR_line_MHz": 0.011}, "Ag": {"Vzz_1e21_V_per_m2": -0.55, "asymmetry": 0.0}, "Sr": {"Vzz_1e21_V_per_m2": -1.87, "asymmetry": 0.0, "isotope": "87Sr", "quadrupole_coupling_size_MHz": 13.8, "highest_NQR_line_MHz": 2.29}, "Br1": {"Vzz_1e21_V_per_m2": 50.3, "asymmetry": 0.01, "Vzz_axis": "towards a neighbouring Ag", "isotope": "79Br", "quadrupole_coupling_size_MHz": 376, "highest_NQR_line_MHz": 188}, "Br2": {"Vzz_1e21_V_per_m2": 20.9, "asymmetry": 0.04, "Vzz_axis": "along its bonds to Ag and Sr", "isotope": "79Br", "quadrupole_coupling_size_MHz": 156, "highest_NQR_line_MHz": 77.9}}}, "ground_state": {"method": "r²SCAN+rVV10", "program": "dft", "energy_above_hull_meV_per_atom": 56, "magnetic_order": "none"}, "notes_on_the_results": {"notes": ["By Löwdin's projections, Br1's p orbital along the axis of Vzz holds 1.56 electrons, and the two across it 1.90 each on average; Br2's p orbital along the axis of Vzz holds 1.72 electrons, and the two across it 1.86 each on average. These counts move charge from anions to cations, so they compare only between sites with like neighbours, and to about 0.03 electron. In our tests such counts followed large changes of a gradient, but not always those of about 10%.", "At Cs1, Cs2, Ag and Sr, a coarser mesh of k-points may change the gradient by up to a quarter, or by 0.04 × 10²¹ V/m² where it is small.", "The remaining notes are on the crystal's structure and ground state.", "The ground state's Fermi level lies about 0.2 eV below a gap of about 3.2 eV, with 2 holes between them for every 15 atoms.", "By the formula's charges, there are holes on its Ag or its anions, which r²SCAN+rVV10 may spread too far. So the real crystal may have moments or a gap, as most other salts with such holes do in our calculations."]}, "run_times": {"this_property": ["r²SCAN+rVV10 single point with electric field gradients, 2 runs (15 atoms): 19 s (448 k-points) and 31 s (240 k-points) on 16 vCPUs (Intel Xeon).", "r²SCAN+rVV10 single point (15 atoms, 240 k-points): 26 s on 16 vCPUs (Intel Xeon).", "Together these used 20 vCPU-minutes."]}}